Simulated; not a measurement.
{"formula": "MnFeB", "space_group": "Cmcm", "property": "Bader charges", "method": {"name": "r²SCAN, with Bader's analysis of the density", "program": "our DFT code", "known_error": "In our tests on over 100 crystals, our DFT code's and VASP's mean charges of an element differed by 0.01 e in the median, and by about 0.3 e at most, in perchlorates, where our DFT code's match a calculation with all the electrons."}, "notes": ["A Bader charge is not an oxidation state: in a salt it's usually smaller, and in an alloy it also counts how the atoms share the space.", "Our own script averages the atoms' charges, and gives any maximum of the density on a bond between two like atoms of a non-metal or metalloid to those atoms.", "Electrons between the atoms, as in an electride, count as an atom's unless the density has a maximum there.", "The remaining notes are on the crystal's structure and ground state.", "r²SCAN puts the magnetic metals Cr, Fe and Co too low in energy beside many of their compounds, so one that has been made can seem unstable, most of all where that element is among its competing phases.", "r²SCAN can give a metal moments that are too large, or that the real one lacks, and can choose the wrong order."], "structure": {"cell": {"a": 2.908, "b": 13.452, "c": 2.91}, "sites": [["Mn", "4c", 0, 0.0855, 0.25], ["Fe", "4c", 0, 0.2997, 0.25], ["B", "4c", 0, 0.462, 0.25]], "relaxed_in": "r²SCAN", "starting_structure": "a calculated one from the Alexandria database"}, "values": {"mean_charges_e": {"Mn": 0.62, "Fe": 0.05, "B": -0.66}, "mean_basin_volumes_Å3": {"Mn": 9.3, "Fe": 11.6, "B": 7.6}}, "ground_state": {"method": "r²SCAN", "program": "our DFT code", "energy_above_hull_meV_per_atom": 47, "magnetic_order": "ferromagnetic"}, "run_times": {"this_property": ["Our DFT code, r²SCAN single point with Bader charges (6 atoms, 1,512 k-points, spin-polarised): 79 s on 4 vCPUs (AMD EPYC)."]}}